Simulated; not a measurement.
{"formula": "Ag2HfS3", "space_group": "Cmce", "property": "relaxed structure and formation energy", "method": {"name": "r²SCAN", "program": "dft", "known_error": "On compounds other than oxides and halides in our tests, it missed measured formation enthalpies by 0.06 eV per atom and volumes by 1.6% on average. Its competing phases and elements may have used any of our builds. Put on one zero, their energies agreed within 0.13 meV per atom in nine of ten, but about one magnetic run in fifty ended in another state."}, "notes": ["A learned potential took the relaxation's first steps, and DFT finished it. No distortion of lower symmetry was looked for, except any that an order of spins or orbitals brings, so the crystal may be unstable against one.", "The values with spin–orbit coupling rest on a further run, with no atom moved. All the others leave it out.", "The hull is built from a list of measured and predicted phases of these elements, in the same method. Most of those were relaxed by a learned potential and then loosely by DFT, which in a few left the potential's cell as it was.", "In our tests the cohesive energies of 22 transition metals missed by 0.4 eV per atom on average, and a compound carries its elements' errors in proportion.", "A label such as Ag1 counts that element's sites, in the structure's order.", "The formation energy is relative to fcc Ag, hcp Hf and orthorhombic S₈.", "Our list of phases has no other structure of this formula, so none was compared.", "r²SCAN puts Cu's and Ag's filled d levels too high, so such a compound's gap is typically 0.6 to 1.1 eV too narrow, and can close."], "structure": {"cell": {"a": 11.469, "b": 6.66, "c": 12.773}, "sites": [["Ag", "8e", 0.25, 0.1003, 0.25], ["Ag", "8f", 0, 0.0245, 0.1842], ["Hf", "8d", 0.337, 0, 0], ["S", "8f", 0, 0.1137, 0.623], ["S", "16g", 0.174, 0.1727, 0.8962]], "relaxed_in": "r²SCAN", "before_relaxation": {"source": "a measured one from the Crystallography Open Database", "space_group": "Cmce", "cell": {"a": 11.458, "b": 6.628, "c": 12.774}, "sites": [["Ag", "8e", 0.25, 0.1026, 0.25], ["Ag", "8f", 0, 0.0247, 0.1792], ["Hf", "8d", 0.3378, 0, 0], ["S", "8f", 0, 0.1087, 0.6237], ["S", "16g", 0.175, 0.1729, 0.8964]]}}, "values": {"formation_energy_eV_per_atom": -0.957, "energy_above_hull_meV_per_atom": 7, "cohesive_energy_eV_per_atom": 4.45, "band_gap_eV": 1.36, "gap_is_direct": false, "least_direct_gap_eV": 1.64, "density_g_per_cm3": 6.68, "volume_Å3_per_atom": 20.33, "magnetic_order": "none", "formation_energy_with_spin_orbit_eV_per_atom": -0.954, "band_gap_with_spin_orbit_eV": 1.34, "least_direct_gap_with_spin_orbit_eV": 1.63, "dimensions_of_bonding": 3, "is_polar": false, "nearest_neighbours_Å": {"Ag–S": 2.53, "Hf–S": 2.55}, "neighbours": {"Ag1": "4 S (2 at 2.56 and 2 at 2.75 Å), 4 Ag (2 at 3.03 and 2 at 3.33 Å) and 2 Hf at 3.41 Å", "Ag2": "4 S (1 at 2.53, 2 at 2.60 and 1 at 2.63 Å) and 2 Ag at 3.03 Å [AgS₄ tetrahedron, angles 100 to 128°]", "Hf": "6 S (2 at 2.55 and 4 at 2.56 Å), 2 Ag at 3.41 Å and 1 Hf at 3.74 Å [HfS₆ octahedron, angles 81 to 96°]", "S1": "2 Ag at 2.53 and 2.63 Å and 2 Hf at 2.56 Å", "S2": "2 Hf at 2.55 and 2.56 Å and 3 Ag (1 at 2.56, 1 at 2.60 and 1 at 2.75 Å)"}, "lowest_mixture_of_other_formulas": [{"formula": "Ag2S", "space_group": "Cmcm", "share_of_atoms": 0.5, "formation_energy_eV_per_atom": -0.125, "structure_is_from": "the Materials Project"}, {"formula": "HfS2", "space_group": "P-3m1", "share_of_atoms": 0.5, "formation_energy_eV_per_atom": -1.804, "structure_is_from": "the Materials Project"}], "energy_above_that_mixture_meV_per_atom": 7}, "measured": ["Measured at an unlisted temperature: a = 11.458 Å, b = 6.628 Å and c = 12.774 Å (Wada et al., Journal of Alloys and Compounds, 1995; COD 1509813). The relaxed volume is 0.6% larger. In the measured cell, the relaxed fractional coordinates put every atom within 0.07 Å of its measured place.", "Measured: volume 20.21 Å³/atom (diffraction)."], "notes_on_the_results": {"notes": ["Through its 4 S, Ag1 shares edges with 2 Ag and 2 Hf, and corners with 4 Ag (Ag–S–Ag 69 to 106°) and 4 Hf. Through its 4 S, Ag2 shares corners with 6 Ag (Ag–S–Ag 69 to 106°) and 8 Hf. Through its 6 S, Hf shares edges with 2 Ag and 3 Hf, and corners with 12 Ag.", "The relaxed crystal is itself among the listed phases, one from the Materials Project, and the Materials Project or the COD lists a sample in its space group.", "No moments survive from a start with parallel spins.", "The band gap is indirect, from Γ to a point near k = (1, 0, 0.17). The least direct gap lies at a point near k = (0.89, 0, 0). Here k is in the reciprocal axes of the conventional cell."]}, "run_times": {"relaxation_and_ground_state": ["r²SCAN single point, 2 runs (24 atoms): 13 s (18 k-points) and 73 s (24 k-points, spin-polarised) on 4 vCPUs.", "r²SCAN single point (24 atoms, 108 k-points): 12 s on 16 vCPUs (AMD EPYC).", "r²SCAN relaxation (24 atoms, 24 k-points, 5 steps): 10 s on 16 vCPUs (AMD EPYC).", "r²SCAN single point with band energies, 3 runs (24 atoms, 24 k-points): from 8 s (bands at 15 k-points) to 17 s (bands at 40 k-points) on 16 vCPUs (AMD EPYC), summing to 34 s.", "r²SCAN+SOC single point with band energies (24 atoms, 18 k-points, bands at 14 k-points): 30 s on 16 vCPUs (AMD EPYC).", "Together these used 29 vCPU-minutes."]}}